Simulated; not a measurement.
{"material": "amorphous Si₄₄Al₃₃Ca₂₃ oxynitride with 50% N", "nominal_atomic_percent": {"Al": 14.45, "Ca": 10.07, "N": 28.11, "O": 28.11, "Si": 19.26}, "how_its_cells_were_made": "The learned potential PET-MAD-S 1.6 cooled 6 melts of about 102 atoms (starting temperature 3500 to 4100 K) at 77 to 90 K/ps, with its pressure corrected to DFT's, to 45% of their starting temperature, and then to 300 K in a few ps. VASP, in r²SCAN+rVV10 without spin, then relaxed each glass's atoms and volume at 0 K. Springs kept the hot anions from pairing. So fast a quench leaves more disorder than a real glass has, and the composition may really crystallise or unmix.", "cell": "Number 4 of 6. One cell's values scatter about the glass's.", "atoms_in_the_cell": {"Al": 15, "Ca": 10, "N": 29, "O": 29, "Si": 20}, "structure": {"method": "A learned potential's quench, last relaxed in r²SCAN+rVV10 by our DFT code.", "cubic_cell_side_angstrom": 10.781, "positions_angstrom": {"Al": [[8.75, 6.72, 8.77], [0.51, 2.93, 8.81], [2.88, 10.27, 6.45], [7.11, 1.66, 0.11], [6.16, 5.3, 3.13], [3.26, 7.86, 7.82], [10.45, 5.73, 0.52], [5.23, 2.83, 2.2], [5.6, 8.21, 9.11], [2.24, 5.78, 9.7], [4.06, 1.69, 4.74], [4.05, 10.21, 9.45], [7.52, 10.55, 2.85], [2.75, 3.38, 2.62], [1.28, 0.08, 0.17]], "Ca": [[3.41, 2.53, 9.85], [10.1, 8.75, 2.56], [8.13, 9.79, 10.0], [2.46, 4.52, 6.9], [6.49, 6.32, 6.83], [4.03, 6.96, 4.89], [1.74, 0.23, 3.53], [6.87, 6.01, 0.22], [8.86, 4.05, 6.59], [6.05, 0.33, 7.0]], "N": [[9.65, 10.7, 8.33], [9.39, 2.88, 2.64], [1.3, 4.16, 3.48], [8.95, 7.33, 4.27], [10.5, 8.65, 6.28], [3.74, 1.74, 2.83], [9.41, 2.94, 8.76], [0.37, 9.35, 0.53], [8.93, 6.35, 7.02], [0.44, 1.21, 1.7], [10.68, 2.1, 4.83], [3.19, 0.19, 0.15], [7.75, 3.38, 0.41], [7.27, 8.7, 2.7], [10.63, 6.24, 2.32], [5.26, 6.8, 2.09], [2.56, 8.46, 6.23], [9.17, 0.23, 3.65], [1.13, 0.21, 6.52], [8.19, 0.58, 1.26], [6.63, 3.45, 3.1], [5.4, 1.67, 0.75], [1.04, 1.65, 9.95], [4.26, 4.44, 2.44], [9.06, 5.52, 10.1], [8.0, 5.46, 2.3], [3.83, 10.69, 4.94], [8.43, 1.45, 6.44], [4.78, 9.84, 2.25]], "O": [[5.26, 2.31, 5.83], [1.63, 4.21, 9.22], [1.07, 8.99, 3.92], [7.47, 1.22, 9.16], [5.51, 8.61, 4.57], [6.32, 0.29, 4.05], [3.51, 5.78, 0.12], [3.7, 0.11, 7.87], [10.51, 3.81, 0.36], [0.77, 2.99, 7.09], [3.75, 8.46, 9.45], [7.64, 8.52, 5.86], [4.49, 4.93, 5.9], [4.97, 7.74, 7.43], [5.84, 9.97, 9.04], [2.56, 6.34, 8.12], [6.71, 4.11, 7.15], [9.67, 4.72, 4.43], [6.47, 6.39, 4.51], [4.21, 3.41, 7.98], [6.2, 8.37, 0.2], [0.86, 6.76, 10.36], [7.0, 7.09, 8.99], [2.5, 2.28, 5.34], [2.6, 6.49, 2.62], [1.03, 9.07, 8.64], [2.19, 3.26, 0.98], [9.55, 8.08, 9.53], [1.24, 6.57, 4.83]], "Si": [[1.24, 5.89, 3.3], [5.8, 8.43, 1.78], [1.14, 8.21, 5.35], [9.54, 1.21, 2.17], [0.08, 9.91, 7.48], [0.81, 2.5, 0.61], [0.32, 8.38, 9.99], [10.54, 3.45, 3.78], [8.81, 1.36, 8.17], [9.12, 7.66, 5.98], [7.17, 7.94, 4.31], [5.05, 10.05, 3.98], [4.27, 0.55, 1.42], [9.22, 5.96, 3.35], [3.87, 5.91, 1.7], [9.01, 3.83, 10.16], [1.11, 1.83, 6.04], [9.27, 1.13, 5.07], [5.21, 3.68, 6.74], [7.97, 3.72, 2.13]]}}, "density": {"method": "The volume that VASP's r²SCAN+rVV10 gave after the learned potential's quench.", "known_error": "It was 4% from the measured density (root mean square) in 45 oxide glasses and dense films.", "g_per_cm3": 2.96}, "thermal_conductivity": {"method": "Calculated by the harmonic theory of Allen and Feldman, in r²SCAN+rVV10 without spin, by our plane-wave PAW DFT code. That relaxed the cell's atoms again at its volume, to 0.003 eV/Å, and found its force constants by perturbation theory, at 500 eV and Γ. They were interpolated to 4×4×4 wavevectors, with the long-ranged forces of the Born charges. A mode's diffusivity sums its couplings to the others by the heat flux, and we gave that sum's delta function a Gaussian's standard deviation of 1.5 meV, which is four spacings of the lower half of the modes. The modes have Bose–Einstein statistics, and the structure is frozen at every temperature. Anharmonicity, the long free paths of sound waves, any electrons' heat and a film's interfaces are left out.", "known_error": "It usually reads low, and it failed its check on films. For about 55 bulk oxide glasses at room temperature, it gave a median 0.8 of the measured value, and 0.65 to 1.1 for eight in ten. About a quarter of those were measured as diffusivities, which we multiplied by our own heat capacities. For 19 oxide and nitride films the median was 0.8 too, but that range was 0.5 to 1.6, and it predicted the changes between one laboratory's films no better than assuming none. In–Zn and In–Ga–Zn oxides read 0.45 to 0.75, and no oxide of Hf or Zr could be checked. Other temperatures are nearly unchecked, and the cold values can be much lower still, as Si₃N₄'s was at 100 K.", "at_300_k_w_per_m_k": 1.11, "along_x_y_and_z_at_300_k_w_per_m_k": [1.05, 1.18, 1.09], "by_temperature_w_per_m_k": {"100 K": 0.469, "150 K": 0.708, "200 K": 0.884, "250 K": 1.01, "300 K": 1.11, "400 K": 1.23, "500 K": 1.3, "600 K": 1.35}}, "dielectric_response": {"method": "Perturbation theory in r²SCAN+rVV10 by our DFT code, on a shifted 2×2×2 mesh, with the ions' part from the harmonic modes at Γ. One soft mode can dominate that part in a cell.", "known_error": "These weren't themselves checked against measurements. In 356 oxide cells both constants were a median 2% above those of a method in VASP, whose static constant erred by about 25% against measured oxides. That one was 1.6 to 1.8 times too high for five of nine films with much La or Zr, and only 0.4 to 0.6 of the four highest measured constants, those of Nb₂O₅, SrTa₂O₆, LaLuO₃ and a bismuth borate.", "electronic_dielectric_constant": 3.42, "static_dielectric_constant": 9.12, "mean_born_charges_e": {"Al": 2.64, "Ca": 2.42, "N": -2.32, "O": -1.99, "Si": 3.07}}, "run_times": ["r²SCAN+rVV10 relaxation, perturbation theory with a field and Allen–Feldman sums in our DFT code (103 atoms): 426 s on 16 vCPUs (AMD EPYC)."]}